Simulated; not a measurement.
{"formula": "C16H17AlBrNS", "space_group": "P-1", "property": "spin–orbit splittings at the band edges", "method": {"name": "r²SCAN with spin–orbit coupling", "program": "dft", "known_error": "In our tests on 11 semiconductors with no atom heavier than tellurium, r²SCAN's split-off energies were typically 5% under the measured ones (in Carrier and Wei, arXiv:cond-mat/0403409), while its gaps are usually too narrow, and its spin splittings have had only one test against measurement (Sakano et al., arXiv:1205.3005)."}, "notes": ["The bands, and so the gap, were made self-consistent with spin–orbit coupling, with no atom moved.", "The crystal has an inversion, which with time reversal keeps every level twofold, so no band's spins are split.", "Coordinates of k are in the reciprocal axes of the conventional cell.", "The remaining notes are on the crystal's structure and ground state.", "In a crystal of molecules, the gap in r²SCAN+rVV10 was typically 35 to 45% narrower than by G₀W₀ in our tests."], "values": {"r²SCAN_gap_without_the_coupling_eV": 2.65, "r²SCAN_gap_with_the_coupling_eV": 2.65, "valence_top_at": "near k = (0.25, 0.33, −0.33)", "conduction_bottom_at": "zone-boundary point k = (0, 0.5, 0)", "valence_spin_splitting_meV": 0, "valence_spin_splitting_coefficient_α_eV_Å": 0, "conduction_spin_splitting_meV": 0, "conduction_spin_splitting_coefficient_α_eV_Å": 0}, "structure": {"cell": {"a": 9.58, "b": 9.73, "c": 10.137, "alpha": 63.87, "beta": 75.26, "gamma": 64.61}, "sites": [["N", "2i", 0.2319, 0.2383, 0.0553], ["H", "2i", 0.0275, 0.5871, 0.3596], ["H", "2i", 0.0696, 0.8633, 0.3018], ["H", "2i", 0.0644, 0.4707, 0.1753], ["H", "2i", 0.0221, 0.9749, 0.1175], ["H", "2i", 0.1443, -0.029, 0.4862], ["H", "2i", 0.0773, 0.1619, 0.9162], ["H", "2i", 0.1545, 0.5618, 0.8395], ["H", "2i", 0.1671, 0.6784, 0.9255], ["H", "2i", 0.0901, 0.1779, 0.4609], ["H", "2i", 0.2143, 0.73, 0.7353], ["H", "2i", 0.1946, 0.0832, 0.7003], ["H", "2i", 0.2165, 0.8757, 0.1575], ["H", "2i", 0.2782, 0.0712, 0.4016], ["H", "2i", 0.3916, 0.8448, 0.3045], ["H", "2i", 0.4586, 0.0745, 0.5946], ["H", "2i", 0.4438, 0.7441, 0.785], ["H", "2i", 0.4813, 0.6272, 0.6008], ["Al", "2i", 0.079, 0.1465, 0.2196], ["C", "2i", 0.1014, 0.9466, 0.1945], ["C", "2i", 0.1326, 0.6872, 0.826], ["C", "2i", 0.1425, 0.5131, 0.3288], ["C", "2i", 0.1563, 0.0882, 0.4093], ["C", "2i", 0.1636, 0.4471, 0.2258], ["C", "2i", 0.1935, 0.1573, 0.8703], ["C", "2i", 0.2597, 0.1139, 0.7494], ["C", "2i", 0.2711, 0.4833, 0.3913], ["C", "2i", 0.2791, 0.1963, 0.9321], ["C", "2i", 0.3123, 0.3524, 0.1849], ["C", "2i", 0.3332, 0.2844, 0.0763], ["C", "2i", 0.4095, 0.1095, 0.689], ["C", "2i", 0.4201, 0.393, 0.3502], ["C", "2i", 0.4269, 0.1986, 0.8661], ["C", "2i", 0.4403, 0.3283, 0.2463], ["C", "2i", 0.4944, 0.1537, 0.745], ["S", "2i", 0.4973, 0.2688, 0.9551], ["Br", "2i", 0.2412, 0.5659, 0.538]], "relaxed_in": "r²SCAN+rVV10", "starting_structure": "a measured one from the Crystallography Open Database"}, "ground_state": {"method": "r²SCAN+rVV10", "program": "dft", "energy_above_hull_meV_per_atom": 245, "magnetic_order": "none"}, "notes_on_the_results": {"notes": ["Without the coupling, neither edge is a threefold level that lies clear of the other bands, so no split-off energy is given."]}, "run_times": {"this_property": ["r²SCAN single point, 2 runs (74 atoms): 22 s (3×3×3 k-mesh) and 22 s (4×4×4 k-mesh) on 16 vCPUs.", "r²SCAN single point with band energies, 3 runs (74 atoms, 3×3×3 k-mesh): from 27 s (bands at 15 k-points) to 50 s (bands at 45 k-points) on 16 vCPUs (Intel Xeon), summing to 2.0 min.", "r²SCAN+SOC single point with band energies (74 atoms, 3×3×3 k-mesh, with a search for the band edges over many further k-points): 90 s on 16 vCPUs (Intel Xeon).", "Together these used 69 vCPU-minutes."]}}